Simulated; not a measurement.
{"formula": "LaZn7", "space_group": "Immm", "property": "plasma frequency and Fermi velocity", "method": {"name": "r²SCAN", "program": "The DFT code and BoltzTraP2 26.3.1", "known_error": "In our tests on 28 metals, its plasma frequencies missed the measured ones by 13% in the median and were mostly too high, most of all in the magnets Fe and FeSn, at 1.7 and 2.6 times the measured."}, "notes": ["BoltzTraP2 interpolated the bands from 645 irreducible k-points. The sums over the Fermi surface are at 300 K, without spin–orbit coupling. The plasma frequency is Drude's, unscreened. All electrons are taken to have one mean free path λ, which isn't calculated. Correlations that make electrons heavier are left out."], "structure": {"cell": {"a": 4.099, "b": 7.033, "c": 9.73}, "sites": [["La", "2a", 0, 0, 0], ["Zn", "2d", 0.5, 0, 0.5], ["Zn", "4j", 0.5, 0, 0.2502], ["Zn", "8l", 0, 0.1824, 0.3608]], "relaxed_in": "r²SCAN", "starting_structure": "a calculated one from the Alexandria database"}, "values": {"plasma_frequency_eV": 5.49, "rms_fermi_velocity_1e5_m_per_s": 7.44, "resistivity_times_mean_free_path_1e-16_ohm_m2": 13.6, "lowest_plasma_frequency_eV": 4.85, "highest_plasma_frequency_eV": 5.86, "resistivity_times_mean_free_path_along_best_axis_1e-16_ohm_m2": 11.8, "resistivity_times_mean_free_path_along_worst_axis_1e-16_ohm_m2": 17.0}, "ground_state": {"method": "r²SCAN", "program": "dft", "energy_above_hull_meV_per_atom": 46, "magnetic_order": "none"}, "notes_on_the_results": {"notes": ["The plasma frequency is 5.86 eV along a, 5.71 along c and 4.85 along b, with a root mean square of 5.49. On their own k-mesh, these sums have 0.37 states per eV and atom at the Fermi level.", "The resistivity times λ is 11.8 × 10⁻¹⁶ Ω m² along a, 13.0 along c and 17.0 along b, with a harmonic mean of 13.6."]}, "run_times": {"this_property": ["r²SCAN single point with band energies (8 atoms, 320 k-points, bands at 98 k-points): 18 s on 4 vCPUs (AMD EPYC).", "r²SCAN single point with band energies, 4 runs (8 atoms, 320 k-points): from 7 s (bands at 320 k-points) to 15 s (bands at 645 k-points) on 16 vCPUs (AMD EPYC), summing to 45 s.", "BoltzTraP2, band interpolation and Boltzmann transport, 3 runs (8 atoms, 5 bands): from 12 s (98 irreducible k-points) to 16 s (645 irreducible k-points) on 4 vCPUs (AMD EPYC), summing to 44 s.", "Together these used 16 vCPU-minutes."]}}